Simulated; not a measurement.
{"formula": "C7H5FO2", "space_group": "P2_1/c", "property": "spin–orbit splittings at the band edges", "method": {"name": "r²SCAN with spin–orbit coupling", "program": "dft", "known_error": "In our tests on 11 semiconductors with no atom heavier than tellurium, r²SCAN's split-off energies were typically 5% under the measured ones (in Carrier and Wei, arXiv:cond-mat/0403409), while its gaps are usually too narrow, and its spin splittings have had only one test against measurement (Sakano et al., arXiv:1205.3005)."}, "notes": ["The bands, and so the gap, were made self-consistent with spin–orbit coupling, with no atom moved.", "The crystal has an inversion, which with time reversal keeps every level twofold, so no band's spins are split.", "Coordinates of k are in the reciprocal axes of the conventional cell.", "The remaining notes are on the crystal's structure and ground state.", "In a crystal of molecules, the gap in r²SCAN+rVV10 was typically 35 to 45% narrower than by G₀W₀ in our tests."], "values": {"r²SCAN_gap_without_the_coupling_eV": 3.62, "r²SCAN_gap_with_the_coupling_eV": 3.62, "valence_top_at": "near k = (0, 0.25, 0)", "conduction_bottom_at": "zone-boundary point k = (0.5, 0.5, −0.5)", "valence_spin_splitting_meV": 0, "valence_spin_splitting_coefficient_α_eV_Å": 0, "conduction_spin_splitting_meV": 0, "conduction_spin_splitting_coefficient_α_eV_Å": 0}, "structure": {"cell": {"a": 3.625, "b": 6.093, "c": 26.674, "beta": 91.73}, "sites": [["C", "4e", 0.0946, 0.1715, 0.1292], ["C", "4e", 0.1655, 0.0336, 0.0893], ["C", "4e", 0.182, 0.0973, 0.177], ["C", "4e", 0.323, 0.6727, 0.5979], ["C", "4e", 0.3387, 0.606, 0.687], ["C", "4e", 0.403, 0.682, 0.0555], ["C", "4e", 0.4101, 0.7414, 0.6468], ["H", "4e", 0.0292, 0.6687, 0.8769], ["H", "4e", 0.1004, 0.0855, 0.0513], ["H", "4e", 0.3467, 0.6441, 0.9841], ["H", "4e", 0.402, 0.655, 0.7253], ["H", "4e", 0.4659, 0.0987, 0.347], ["O", "4e", 0.2783, 0.7511, 0.0116], ["O", "4e", 0.4241, 0.0082, 0.4388], ["F", "4e", 0.1089, 0.2298, 0.2161]], "relaxed_in": "r²SCAN+rVV10", "starting_structure": "a measured one from the Crystallography Open Database"}, "ground_state": {"method": "r²SCAN+rVV10", "program": "dft", "energy_above_hull_meV_per_atom": 224, "magnetic_order": "none"}, "notes_on_the_results": {"notes": ["Without the coupling, neither edge is a threefold level that lies clear of the other bands, so no split-off energy is given."]}, "run_times": {"this_property": ["r²SCAN single point, 2 runs (60 atoms): 6 s (24 k-points) and 13 s (64 k-points) on 16 vCPUs.", "r²SCAN single point with band energies, 3 runs (60 atoms, 24 k-points): from 8 s (bands at 9 k-points) to 15 s (bands at 40 k-points) on 16 vCPUs (AMD EPYC), summing to 37 s.", "r²SCAN+SOC single point with band energies (60 atoms, 24 k-points, with a search for the band edges over many further k-points): 19 s on 16 vCPUs (AMD EPYC).", "Together these used 20 vCPU-minutes."]}}